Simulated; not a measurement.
{"formula": "Nb2FePtSn2", "space_group": "I-42d", "property": "spin–orbit splittings at the band edges", "method": {"name": "r²SCAN with spin–orbit coupling", "program": "dft", "known_error": "In our tests on 11 semiconductors with no atom heavier than tellurium, r²SCAN's split-off energies were typically 5% under the measured ones (in Carrier and Wei, arXiv:cond-mat/0403409), while its gaps are usually too narrow, and its spin splittings have had only one test against measurement (Sakano et al., arXiv:1205.3005)."}, "notes": ["The bands, and so the gap, were made self-consistent with spin–orbit coupling, with no atom moved.", "Coordinates of k are in the reciprocal axes of the conventional cell.", "The remaining notes are on the crystal's structure and ground state.", "In an intermetallic compound, boride, carbide or silicide of a transition metal, the gap in r²SCAN can be too wide as well as too narrow."], "values": {"r²SCAN_gap_without_the_coupling_eV": 0.7, "r²SCAN_gap_with_the_coupling_eV": 0.68, "valence_top_at": "near k = (0.5, 0.5, 0.17)", "conduction_bottom_at": "Γ", "valence_spin_splitting_meV": 13, "valence_spin_splitting_coefficient_α_eV_Å": 0.12, "conduction_spin_splitting_meV": 0, "conduction_spin_splitting_coefficient_α_eV_Å": "under 0.05"}, "structure": {"cell": {"a": 6.118, "c": 12.12}, "sites": [["Nb", "8d", 0.2327, 0.25, 0.125], ["Fe", "4a", 0, 0, 0], ["Pt", "4b", 0, 0, 0.5], ["Sn", "8d", 0.7611, 0.25, 0.125]], "relaxed_in": "r²SCAN", "starting_structure": "a calculated one from the Open Quantum Materials Database"}, "ground_state": {"method": "r²SCAN", "program": "dft", "energy_above_hull_meV_per_atom": 0, "magnetic_order": "none"}, "notes_on_the_results": {"notes": ["Without the coupling, neither edge is a threefold level that lies clear of the other bands, so no split-off energy is given.", "Spins at the valence edge: the band's two branches lie 13 meV apart. The edge lies 0.086 Å⁻¹ from the zone-boundary point k = (0.5, 0.5, 0), where time reversal makes them meet, and 1.5 meV higher than the band there. Near that point they part by 2αk, with a linear coefficient α of 0.12 eV Å along [1 1 0], 0.07 along [0 0 1], and next to nothing at right angles to both. The spins keep mostly to one axis, along [1 −1 0]. Their component along it makes up 100% of their squared length, with each direction of k weighted by its splitting squared. The points that are equivalent to it, or nearly, have other axes, and over them all the share is 50%. Rashba's pattern makes up 50% of the spins' squared length, with the same weights.", "Spins at the conduction edge: the band's two branches lie within 1 meV of each other. Near Γ they have no splitting that is linear in k, or one with a coefficient under 0.05 eV Å. The fit gives about 0.034, which is too small to be resolved here."]}, "run_times": {"this_property": ["r²SCAN+SOC single point with band energies (12 atoms, 75 k-points, with a search for the band edges over many further k-points): 46 s on 16 vCPUs (AMD EPYC)."]}}